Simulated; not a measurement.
{"formula": "SrBiCuS3", "space_group": "P2_1/m", "property": "Bader charges", "method": {"name": "r²SCAN, with Bader's analysis of the density", "program": "our DFT code", "known_error": "In our tests on over 100 crystals, our DFT code's and VASP's mean charges of an element differed by 0.01 e in the median, and by about 0.3 e at most, in perchlorates, where our DFT code's match a calculation with all the electrons."}, "notes": ["Sites are numbered by element in the order of the structure's list, and are given only where an element's atoms differ by 0.05 e or more.", "A Bader charge is not an oxidation state: in a salt it's usually smaller, and in an alloy it also counts how the atoms share the space.", "Our own script averages the atoms' charges, and gives any maximum of the density on a bond between two like atoms of a non-metal or metalloid to those atoms.", "The values leave out spin–orbit coupling.", "The remaining notes are on the crystal's structure and ground state.", "The ground state's two gaps alone don't show whether spin–orbit coupling has inverted the bands.", "r²SCAN puts Cu's and Ag's filled d levels too high, so such a compound's gap is typically 0.6 to 1.1 eV too narrow, and can close.", "With spin–orbit coupling a gap in r²SCAN is usually too narrow, unless the bands are inverted, so it needn't be nearer the real one than the gap without."], "caution": "The crystal's structure or ground state is in some doubt; see the notes after the results.", "values": {"mean_charges_e": {"Sr": 1.54, "Bi": 1.41, "Cu": 0.41, "S": -1.12}, "charges_of_unlike_sites_e": {"S1": -1.16, "S2": -1.12, "S3": -1.08}, "mean_basin_volumes_Å3": {"Sr": 18.9, "Bi": 21.3, "Cu": 13.0, "S": 29.1}}, "structure": {"cell": {"a": 8.471, "b": 3.974, "c": 8.665, "beta": 102.6}, "sites": [["Sr", "2e", 0.178, 0.25, 0.2358], ["Bi", "2e", 0.6661, 0.25, 0.1688], ["Cu", "2e", 0.08, 0.25, 0.5825], ["S", "2e", 0.1057, 0.25, 0.8637], ["S", "2e", 0.5728, 0.25, 0.8331], ["S", "2e", 0.7949, 0.25, 0.4936]], "relaxed_in": "r²SCAN", "starting_structure": "a calculated one from the Alexandria database"}, "ground_state": {"method": "r²SCAN", "program": "our DFT code", "energy_above_hull_meV_per_atom": 15, "magnetic_order": "none"}, "notes_on_the_results": {"notes": ["The remaining notes are on the crystal's structure and ground state.", "The crystal lies 15 meV per atom above another structure of this formula, one built by analogy with a form of SrLaCuS₃, in space group Pnma."]}, "run_times": {"this_property": ["Our DFT code, r²SCAN single point with Bader charges (12 atoms, 150 k-points): 30 s on 4 vCPUs (AMD EPYC)."]}}